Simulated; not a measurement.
{"formula": "C18H18ClNO", "space_group": "P-1", "property": "spin–orbit splittings at the band edges", "method": {"name": "r²SCAN with spin–orbit coupling", "program": "dft", "known_error": "In our tests on 11 semiconductors with no atom heavier than tellurium, r²SCAN's split-off energies were typically 5% under the measured ones (in Carrier and Wei, arXiv:cond-mat/0403409), while its gaps are usually too narrow, and its spin splittings have had only one test against measurement (Sakano et al., arXiv:1205.3005)."}, "notes": ["The bands, and so the gap, were made self-consistent with spin–orbit coupling, with no atom moved.", "The crystal has an inversion, which with time reversal keeps every level twofold, so no band's spins are split.", "Coordinates of k are in the reciprocal axes of the conventional cell.", "The remaining notes are on the crystal's structure and ground state.", "In a crystal of molecules, the gap in r²SCAN+rVV10 was typically 35 to 45% narrower than by G₀W₀ in our tests."], "structure": {"cell": {"a": 5.7, "b": 10.126, "c": 13.181, "alpha": 77.56, "beta": 86.25, "gamma": 77.4}, "sites": [["C", "2i", 0.0112, 0.2219, 0.4021], ["C", "2i", 0.0311, 0.8647, 0.6715], ["C", "2i", 0.069, 0.0832, 0.1515], ["C", "2i", 0.1246, 0.143, 0.2305], ["C", "2i", 0.1822, 0.1657, 0.4784], ["C", "2i", 0.204, 0.0893, 0.0596], ["C", "2i", 0.2377, 0.5538, 0.7858], ["C", "2i", 0.2367, 0.2373, 0.5527], ["C", "2i", 0.2952, 0.5775, 0.6799], ["C", "2i", 0.2992, 0.5513, 0.2826], ["C", "2i", 0.3198, 0.2077, 0.2159], ["C", "2i", 0.3539, 0.1831, 0.7405], ["C", "2i", 0.3597, 0.5719, 0.1773], ["C", "2i", 0.3963, 0.1559, 0.045], ["C", "2i", 0.4105, 0.4792, 0.8577], ["C", "2i", 0.4292, 0.1622, 0.631], ["C", "2i", 0.4542, 0.2143, 0.1236], ["C", "2i", 0.4733, 0.4764, 0.3538], ["H", "2i", -0.001, 0.9723, 0.6287], ["H", "2i", 0.0841, 0.9662, 0.8385], ["H", "2i", 0.0565, 0.5912, 0.8123], ["H", "2i", 0.0822, 0.5995, 0.5496], ["H", "2i", 0.1196, 0.5923, 0.3094], ["H", "2i", 0.1587, 0.0431, -0.0014], ["H", "2i", 0.2202, 0.8371, 0.6935], ["H", "2i", 0.1857, 0.1492, 0.7643], ["H", "2i", 0.2759, 0.0597, 0.4819], ["H", "2i", 0.3236, 0.2919, 0.7441], ["H", "2i", 0.3647, 0.2557, 0.2761], ["H", "2i", 0.3648, 0.4596, 0.9398], ["H", "2i", 0.408, 0.7968, 0.3935], ["H", "2i", 0.3963, 0.7337, 0.8873], ["H", "2i", 0.4266, 0.4578, 0.4359], ["H", "2i", 0.4743, 0.0522, 0.629], ["H", "2i", 0.4994, 0.1628, 0.9727], ["H", "2i", 0.4917, 0.1242, 0.796], ["O", "2i", 0.1321, 0.3588, 0.5559], ["N", "2i", 0.1198, 0.6492, 0.6051], ["Cl", "2i", 0.1436, 0.6657, 0.0872]], "relaxed_in": "r²SCAN+rVV10", "starting_structure": "a measured one from the Crystallography Open Database"}, "values": {"r²SCAN_gap_without_the_coupling_eV": 3.07, "r²SCAN_gap_with_the_coupling_eV": 3.07, "valence_top_at": "zone-boundary point k = (0, 0, 0.5)", "conduction_bottom_at": "Γ", "valence_spin_splitting_meV": 0, "valence_spin_splitting_coefficient_α_eV_Å": 0, "conduction_spin_splitting_meV": 0, "conduction_spin_splitting_coefficient_α_eV_Å": 0}, "ground_state": {"method": "r²SCAN+rVV10", "program": "dft", "energy_above_hull_meV_per_atom": 192, "magnetic_order": "none"}, "notes_on_the_results": {"notes": ["Without the coupling, neither edge is a threefold level that lies clear of the other bands, so no split-off energy is given."]}, "run_times": {"this_property": ["r²SCAN single point, 2 runs (78 atoms): 13 s (72 k-points) and 16 s (16 k-points) on 16 vCPUs.", "r²SCAN single point with band energies, 3 runs (78 atoms, 16 k-points): from 9 s (bands at 30 k-points) to 20 s (bands at 79 k-points) on 16 vCPUs, summing to 47 s.", "r²SCAN+SOC single point with band energies (78 atoms, 16 k-points, with a search for the band edges over many further k-points): 17 s on 16 vCPUs (AMD EPYC).", "Together these used 25 vCPU-minutes."]}}